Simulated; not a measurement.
{"formula": "C4H6ON2S2", "space_group": "P-1", "property": "band gap", "method": {"name": "HSE06, without phonons or spin–orbit coupling, but for the values that name the coupling", "program": "dft", "known_error": ""}, "notes": ["Coordinates of k are in the reciprocal axes of the conventional cell."], "values": {"band_gap_eV": 3.74, "gap_type": "direct", "valence_top_at": "zone-boundary point k = (0.5, 0, −0.5)", "conduction_bottom_at": "zone-boundary point k = (0.5, 0, −0.5)", "least_direct_gap_eV": 3.74, "band_gap_with_spin_orbit_eV": 3.74}, "structure": {"cell": {"a": 5.78, "b": 8.06, "c": 8.756, "alpha": 115.68, "beta": 92.79, "gamma": 110.54}, "sites": [["C", "2i", 0.0814, 0.4597, 0.2566], ["C", "2i", 0.1675, 0.3584, 0.7669], ["C", "2i", 0.2137, 0.199, 0.1993], ["C", "2i", 0.3985, 0.1605, 0.2911], ["H", "2i", 0.0172, 0.0989, 0.1802], ["H", "2i", 0.2475, 0.186, 0.0737], ["H", "2i", 0.3767, 0.6158, 1.0051], ["H", "2i", 0.3576, 0.1727, 0.4151], ["H", "2i", 0.3811, 0.0073, 0.2078], ["H", "2i", 0.4064, 0.7337, 0.6851], ["O", "2i", 0.2454, 0.4068, 0.3108], ["N", "2i", 0.095, 0.652, 0.8873], ["N", "2i", 0.2298, 0.546, 0.896], ["S", "2i", 0.0918, 0.7001, 0.3875], ["S", "2i", 0.3065, 0.2037, 0.7523]], "relaxed_in": "r²SCAN+rVV10", "starting_structure": "a measured one from the Crystallography Open Database"}, "ground_state": {"method": "r²SCAN+rVV10", "program": "dft", "energy_above_hull_meV_per_atom": 267, "band_gap_eV": 2.99, "magnetic_order": "none"}, "notes_on_the_results": {"notes": ["Spin–orbit coupling doesn't change the gap in r²SCAN on this structure, and so is taken not to change HSE06's.", "The remaining notes are on the crystal's structure and ground state.", "Its volume ends 7% smaller than in the measured structure from which it began. The calculation leaves out thermal and zero-point expansion."]}, "run_times": {"this_property": ["HSE06 single point with band energies (30 atoms, 36 k-points, bands at 6 k-points): 21 s on 16 vCPUs (AMD EPYC).", "r²SCAN single point, 2 runs (30 atoms): 6 s (36 k-points) and 13 s (150 k-points) on 16 vCPUs (AMD EPYC).", "r²SCAN single point with band energies, 2 runs (30 atoms, 36 k-points): 11 s (bands at 144 k-points) and 12 s (bands at 24 k-points) on 16 vCPUs.", "r²SCAN+SOC single point with band energies (30 atoms, 36 k-points, with a search for the band edges over many further k-points): 14 s on 16 vCPUs (AMD EPYC).", "Together these used 21 vCPU-minutes.", "Of these, the runs added for a study of the band edges with spin–orbit coupling (methods run: r²SCAN, r²SCAN+SOC) used 15 vCPU-minutes.", "A calculation may also rest on runs that weren't added for it."]}}